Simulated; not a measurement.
{"formula": "BaPdGeSi2", "space_group": "I4mm", "property": "relaxed structure and formation energy", "method": {"name": "r²SCAN", "program": "dft", "known_error": "On alloys and other crystals with few anions or none in our tests, it missed measured formation enthalpies by 0.05 eV per atom and volumes by 1.5% on average. Its competing phases and elements may have used any of our builds. Put on one zero, their energies agreed within 0.13 meV per atom in nine of ten, but about one magnetic run in fifty ended in another state."}, "notes": ["A learned potential took the relaxation's first steps, and DFT finished it. No distortion of lower symmetry was looked for, except any that an order of spins or orbitals brings, so the crystal may be unstable against one.", "The hull is built from a list of measured and predicted phases of these elements, in the same method. Most of those were relaxed by a learned potential and then loosely by DFT, which in a few left the potential's cell as it was.", "In our tests the cohesive energies of 22 transition metals missed by 0.4 eV per atom on average, and a compound carries its elements' errors in proportion.", "The states at the Fermi level are averaged over about 0.1 eV.", "Our list of phases has no other structure of this formula, so none was compared."], "structure": {"cell": {"a": 4.454, "c": 10.417}, "sites": [["Ba", "2a", 0, 0, 0], ["Pd", "2a", 0, 0, 0.3463], ["Ge", "2a", 0, 0, 0.6101], ["Si", "4b", 0, 0.5, 0.2468]], "relaxed_in": "r²SCAN", "before_relaxation": {"source": "a calculated one from the Open Quantum Materials Database", "space_group": "I4mm", "cell": {"a": 4.486, "c": 10.433}, "sites": [["Ba", "2a", 0, 0, 0], ["Pd", "2a", 0, 0, 0.3483], ["Ge", "2a", 0, 0, 0.6085], ["Si", "4b", 0, 0.5, 0.2475]]}}, "values": {"formation_energy_eV_per_atom": -0.52, "energy_above_hull_meV_per_atom": 54, "cohesive_energy_eV_per_atom": 4.39, "band_gap_eV": 0.0, "states_at_fermi_level_per_eV_per_atom": 0.33, "unenhanced_sommerfeld_coefficient_mJ_per_K2_per_mol_of_atoms": 0.79, "density_g_per_cm3": 5.99, "volume_Å3_per_atom": 20.67, "magnetic_order": "none", "dimensions_of_bonding": 3, "is_polar": true, "nearest_neighbours_Å": {"Pd–Si": 2.46, "Ge–Si": 2.64, "Ba–Ge": 3.35}, "neighbours": {"Ba": "4 Ge at 3.35 Å, 8 Si (4 at 3.40 and 4 at 3.45 Å) and 5 Pd (4 at 3.53 and 1 at 3.61 Å)", "Pd": "4 Si at 2.46 Å, 1 Ge at 2.75 Å and 5 Ba (4 at 3.53 and 1 at 3.61 Å)", "Ge": "4 Si at 2.64 Å, 1 Pd at 2.75 Å and 4 Ba at 3.35 Å", "Si": "2 Pd at 2.46 Å, 2 Ge at 2.64 Å, 4 Si at 3.15 Å and 4 Ba (2 at 3.40 and 2 at 3.45 Å)"}, "lowest_mixture_of_other_formulas": [{"formula": "BaPd2Si2", "space_group": "C2/c", "share_of_atoms": 0.5, "formation_energy_eV_per_atom": -0.771, "structure_is_by_analogy": true}, {"formula": "BaGe2", "space_group": "Pnma", "share_of_atoms": 0.3, "formation_energy_eV_per_atom": -0.631, "structure_is_from": "the Materials Project"}, {"formula": "Si", "share_of_atoms": 0.2}], "energy_above_that_mixture_meV_per_atom": 54}, "notes_on_the_results": {"notes": ["The formation energy is relative to bcc Ba, fcc Pd (ferromagnetic in r²SCAN, unlike the real metal; the moments lower that metal by about 10 meV per Pd atom), diamond Ge and diamond Si.", "No moments survive from a start with parallel spins."]}, "run_times": {"relaxation_and_ground_state": ["The learned potential PET-MAD, first guess at the structure, which DFT may not use (5 atoms): 13 s on 4 vCPUs (AMD EPYC).", "r²SCAN single point, 4 runs (5 atoms): from 5 s (75 k-points, spin-polarised) to 12 s (864 k-points) on 4 vCPUs (AMD EPYC), summing to 36 s.", "r²SCAN relaxation (5 atoms, 400 k-points, 5 steps): 11 s on 4 vCPUs (AMD EPYC).", "r²SCAN single point with band energies (5 atoms, 512 k-points, bands at 199 k-points): 23 s on 4 vCPUs (AMD EPYC).", "Together these used 5.5 vCPU-minutes."]}}